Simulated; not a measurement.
{"formula": "K2Zr(OH)6", "space_group": "R-3", "property": "spin–orbit splittings at the band edges", "method": {"name": "r²SCAN with spin–orbit coupling", "program": "dft", "known_error": "In our tests on 11 semiconductors with no atom heavier than tellurium, r²SCAN's split-off energies were typically 5% under the measured ones (in Carrier and Wei, arXiv:cond-mat/0403409), while its gaps are usually too narrow, and its spin splittings have had only one test against measurement (Sakano et al., arXiv:1205.3005)."}, "notes": ["The bands, and so the gap, were made self-consistent with spin–orbit coupling, with no atom moved.", "The crystal has an inversion, which with time reversal keeps every level twofold, so no band's spins are split.", "Coordinates of k are in the reciprocal axes of the conventional cell.", "The remaining notes are on the crystal's structure and ground state.", "The gap in r²SCAN is typically 20 to 30% too narrow, by our tests."], "values": {"r²SCAN_gap_without_the_coupling_eV": 5.83, "r²SCAN_gap_with_the_coupling_eV": 5.79, "valence_top_at": "zone-boundary point k = (0.5, 0, 0.5)", "conduction_bottom_at": "Γ", "valence_spin_splitting_meV": 0, "valence_spin_splitting_coefficient_α_eV_Å": 0, "conduction_spin_splitting_meV": 0, "conduction_spin_splitting_coefficient_α_eV_Å": 0}, "structure": {"cell": {"a": 6.626, "c": 12.612}, "sites": [["K", "6c", 0, 0, 0.289], ["Zr", "3a", 0, 0, 0], ["O", "18f", 0.0365, 0.4705, 0.762], ["H", "18f", 0.0094, 0.4419, 0.1907]], "relaxed_in": "r²SCAN", "starting_structure": "a calculated one from the Open Quantum Materials Database"}, "ground_state": {"method": "r²SCAN", "program": "dft", "energy_above_hull_meV_per_atom": 5, "magnetic_order": "none"}, "notes_on_the_results": {"notes": ["Without the coupling, neither edge is a threefold level that lies clear of the other bands, so no split-off energy is given."]}, "run_times": {"this_property": ["r²SCAN+SOC single point with band energies (15 atoms, 4×4×4 k-mesh, with a search for the band edges over many further k-points): 7 s on 16 vCPUs (Intel Xeon)."]}}